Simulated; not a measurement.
{"formula": "Ba2Cu2TeSeF2", "space_group": "P4mm", "property": "Bader charges", "method": {"name": "r²SCAN, with Bader's analysis of the density", "program": "our DFT code", "known_error": "In our tests on over 100 crystals, our DFT code's and VASP's mean charges of an element differed by 0.01 e in the median, and by about 0.3 e at most, in perchlorates, where our DFT code's match a calculation with all the electrons."}, "notes": ["A Bader charge is not an oxidation state: in a salt it's usually smaller, and in an alloy it also counts how the atoms share the space.", "Our own script averages the atoms' charges, and gives any maximum of the density on a bond between two like atoms of a non-metal or metalloid to those atoms.", "The values leave out spin–orbit coupling.", "The remaining notes are on the crystal's structure and ground state.", "r²SCAN puts Cu's and Ag's filled d levels too high, so such a compound's gap is typically 0.6 to 1.1 eV too narrow, and can close.", "With spin–orbit coupling a gap in r²SCAN is usually too narrow, so it needn't be nearer the real one than the gap without."], "values": {"mean_charges_e": {"Ba": 1.57, "Cu": 0.28, "Te": -0.91, "Se": -1.06, "F": -0.86}, "mean_basin_volumes_Å3": {"Ba": 24.6, "Cu": 14.9, "Te": 35.6, "Se": 29.4, "F": 14.9}}, "structure": {"cell": {"a": 4.319, "c": 9.325}, "sites": [["Ba", "1a", 0, 0, 0], ["Ba", "1b", 0.5, 0.5, 0.3269], ["Cu", "2c", 0.5, 0, 0.6851], ["Te", "1a", 0, 0, 0.5212], ["Se", "1b", 0.5, 0.5, 0.8331], ["F", "2c", 0.5, 0, 0.1657]], "relaxed_in": "r²SCAN", "starting_structure": "a calculated one from the Open Quantum Materials Database"}, "ground_state": {"method": "r²SCAN", "program": "our DFT code", "energy_above_hull_meV_per_atom": 7, "magnetic_order": "none"}, "run_times": {"this_property": ["Our DFT code, r²SCAN single point with Bader charges (8 atoms, 216 k-points): 10 s on 4 vCPUs (AMD EPYC)."]}}